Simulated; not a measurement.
{"series": "The resistance of the Σ65 (970)[001] symmetric tilt boundary in cubic conductors", "what_changes": "the conductor, and with it any crystal structure and the boundary's lowest form, such as which element lies on its plane", "about": "These values are gathered from the members' own records, and the series may have further members that aren't given here. A pair of members is compared in the methods that have both. The methods disagree on it if two put it in opposite orders, each by more than any stated margin, and it's otherwise too close to tell if one is within that margin. Signs are counted likewise. A percentage is null where the mean size is within the margin. Agreement between methods doesn't show that they're right.", "quantities": [{"quantity": "the specific resistance at 300 K, in fΩ m²", "methods_and_checks": [{"for": ["Mo (bcc)"], "about": "Landauer transmission from plane-wave DFT, in r²SCAN, PBEsol and LAK (the meta-GGA of Lebeda, Aschebrock and Kümmel), across one flat, ordered boundary that r²SCAN relaxed from potentials' proposals. The resistance leaves out the perfect crystals' ballistic one. This method missed its lab check. As a share of what measured polycrystals show for each boundary crossed, which is itself uncertain by up to twofold, the median resistance of clean coincidence boundaries was about 90% in Al, 20% in Cu and 20% in Ni. Against less certain measurements it was about 50% in Au and 80% in Mo. Aluminium's coherent twin resisted 9 times as much as in its one measurement, in each of two programs. Earlier studies by this method missed too, as real boundaries in bulk metals resisted more than the calculated ones."}, {"for": ["Ta (bcc)", "W (bcc)"], "about": "Landauer transmission from plane-wave DFT, in r²SCAN, PBEsol, LAK (the meta-GGA of Lebeda, Aschebrock and Kümmel) and PBEsol+SOC (with spin–orbit coupling), across one flat, ordered boundary that r²SCAN relaxed from potentials' proposals. The resistance leaves out the perfect crystals' ballistic one. This method missed its lab check. As a share of what measured polycrystals show for each boundary crossed, which is itself uncertain by up to twofold, the median resistance of clean coincidence boundaries was about 90% in Al, 20% in Cu and 20% in Ni. Against less certain measurements it was about 50% in Au and 80% in Mo. Aluminium's coherent twin resisted 9 times as much as in its one measurement, in each of two programs. Earlier studies by this method missed too, as real boundaries in bulk metals resisted more than the calculated ones."}], "members": [{"member": "Mo (bcc)", "r²SCAN": 0.559, "PBEsol": 0.53, "LAK": 0.602}, {"member": "Ta (bcc)", "r²SCAN": 0.503, "PBEsol": 0.473, "LAK": 0.551, "PBEsol+SOC": 0.484}, {"member": "W (bcc)", "r²SCAN": 1.01, "PBEsol": 0.884, "LAK": 1.28, "PBEsol+SOC": 1.03}], "agreement": {"margin": 0.02, "all methods": {"on_each_member's_sign": {"agree": 3, "disagree": 0}, "on_each_pair's_order": {"agree": 3, "disagree": 0}}, "PBEsol against r²SCAN": {"on_each_member's_sign": {"agree": 3, "disagree": 0}, "on_each_pair's_order": {"agree": 3, "disagree": 0}, "mean_difference": -0.0617, "mean_absolute_difference_as_percent_of_the_mean_size": 8.9, "mean_absolute_difference_in_changes_between_members_as_percent_of_their_mean_size": 19.1}, "LAK against r²SCAN": {"on_each_member's_sign": {"agree": 3, "disagree": 0}, "on_each_pair's_order": {"agree": 3, "disagree": 0}, "mean_difference": 0.12, "mean_absolute_difference_as_percent_of_the_mean_size": 17.4, "mean_absolute_difference_in_changes_between_members_as_percent_of_their_mean_size": 44.8}, "PBEsol+SOC against r²SCAN": {"on_each_member's_sign": {"agree": 2, "disagree": 0}, "on_each_pair's_order": {"agree": 1, "disagree": 0}, "mean_difference": 0.0005, "mean_absolute_difference_as_percent_of_the_mean_size": 2.6, "mean_absolute_difference_in_changes_between_members_as_percent_of_their_mean_size": 7.7}}}]}